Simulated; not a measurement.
{"material": "amorphous Ga₉₁In₉ oxide", "family": "amorphous oxide semiconductors", "design": {"base": "Ga", "second": "In", "second_percent": 9, "third": null, "third_percent": 0, "fourth": null, "fourth_percent": 0}, "nominal_atomic_percent": {"Ga": 36.4, "In": 3.6, "O": 60.0}, "method": "One cell of this glass, which learned potentials quenched from the melt and DFT then relaxed. One cell's values scatter about the glass's. Springs kept the hot anions from pairing. So fast a quench leaves more disorder than a real glass has, and the composition may really crystallise or unmix. VASP then calculated the cells in r²SCAN+rVV10 at one k-point, without spin. A cell counts as relaxed if no force is over 0.15 eV/Å. A learned potential proposes how the ions follow a strain or a field, and directions in which it slides are pinned. That can leave one cell's modulus a fifth too high. The moduli are Voigt's averages, an upper bound. Neighbours are counted within 1.32 times the cation's usual distance to its three nearest anions, and their means are over the cations. The mean bond length averages each kind of bond's median. The formation energy is from the elements' crystals and molecules, whose runs had their own cutoff and k-meshes, with no correction. The electrons' responses are plain r²SCAN's. The spectrum is of independent electrons on a finer mesh, with the empty bands raised by HSE06's shift. Tauc's line is fitted where α is 30,000 to 200,000 per cm, and no gap is given where it ends well below the cells' lowest transitions. The index is at 633 nm, from ε∞ in a finite field, with that spectrum's dispersion.", "check_against_measurements": {"summary": "Against measurements on dense films and bulk glasses of oxides and oxynitrides, this method's mean error, and its root-mean-square error in a change, were: density 1% low and 5% (45 cases); Young's modulus 18% low and 21% (29 cases); index 1% high and 3% (34 cases); dielectric constant κ 3% low and 37% (76 cases); Tauc gap 13% low and 23% (31 cases, and 1 with no value). Over amorphous materials of all sorts, they were 1% high and 2% for 50 bond lengths, and 1% high and 13% for 53 coordination numbers. No formation energy or thermal conductivity was compared.", "properties": {"density": {"bar": "met", "least_change_taken_as_resolved": "12%"}, "Young's modulus": {"bar": "missed, with an error in a change of 21% (23% among films), against a bar of 11% and 64% for predicting no change", "least_change_taken_as_resolved": "26%"}, "refractive index": {"bar": "missed, with an error in a change of 4.1% among films, against a bar of 3.5% and 19% for predicting no change", "least_change_taken_as_resolved": "7%"}, "dielectric constant κ": {"bar": "missed, with an error in a change of 37% (45% among films), against a bar of 15% and 90% for predicting no change", "least_change_taken_as_resolved": "57%"}, "mean bond length": {"bar": "missed, with an error in a change of 2.7% among films, against a bar of 2% and 22% for predicting no change", "least_change_taken_as_resolved": "4%"}, "mean coordination number": {"bar": "missed, with an error in a change of 13% (15% among films), against a bar of 10% and 69% for predicting no change", "least_change_taken_as_resolved": "17%"}}}, "atoms_in_the_cell": {"Ga": 36, "In": 4, "O": 60}, "density_g_per_cm3": 5.529, "youngs_modulus_gpa": 128.701, "mean_coordination": 4.7, "mean_bond_length_angstrom": 1.929, "formation_energy_ev_per_atom": -1.977, "bulk_modulus_gpa": 115.872, "shear_modulus_gpa": 48.94, "failures": [], "structure_from_the_learned_potential": {"cubic_cell_side_angstrom": 10.584, "positions_angstrom": {"Ga": [[4.553, 6.217, 1.908], [5.926, 3.854, 8.597], [3.687, 1.421, 3.104], [4.268, 0.398, 5.808], [1.161, 10.158, 8.831], [3.849, 1.507, 8.858], [5.122, 9.546, 0.015], [0.362, 3.617, 6.72], [9.082, 5.241, 3.942], [8.677, 5.318, 8.381], [7.65, 0.027, 5.291], [2.103, 8.995, 6.542], [2.89, 7.269, 9.861], [2.611, 4.112, 9.1], [5.417, 8.49, 7.43], [10.097, 8.104, 5.066], [3.638, 6.086, 7.105], [6.095, 10.121, 3.036], [10.453, 8.119, 0.228], [0.877, 3.088, 3.397], [5.803, 3.289, 3.12], [1.158, 0.022, 4.013], [7.715, 4.816, 0.809], [7.391, 7.639, 1.948], [3.057, 8.886, 2.186], [0.645, 6.894, 7.94], [8.158, 9.972, 0.188], [8.296, 1.388, 8.436], [6.254, 1.869, 0.425], [10.246, 3.222, 10.034], [1.728, 5.316, 1.1], [8.556, 8.403, 8.03], [7.066, 7.873, 5.127], [7.974, 3.135, 6.013], [3.236, 3.224, 5.883], [6.086, 6.826, 9.591]], "In": [[1.346, 0.837, 0.912], [8.855, 1.945, 2.399], [5.755, 5.255, 5.277], [2.025, 6.212, 4.311]], "O": [[1.736, 4.775, 2.804], [6.899, 3.573, 4.611], [10.532, 1.322, 3.677], [3.471, 5.752, 0.475], [9.976, 7.93, 6.872], [5.778, 10.389, 4.972], [10.481, 6.502, 4.234], [4.285, 10.234, 2.545], [1.831, 8.361, 8.644], [3.915, 9.514, 6.934], [6.825, 2.307, 9.206], [6.542, 9.626, 1.199], [2.125, 7.114, 6.353], [2.049, 3.356, 7.52], [5.374, 7.23, 5.979], [4.474, 7.086, 8.548], [6.096, 8.767, 9.238], [4.195, 3.246, 9.449], [3.357, 7.265, 2.966], [4.147, 1.767, 7.024], [4.991, 0.699, 10.081], [8.614, 9.084, 4.657], [6.446, 8.267, 3.401], [1.146, 8.952, 4.817], [4.373, 2.608, 4.415], [8.855, 8.525, 1.109], [7.523, 4.148, 7.487], [3.538, 8.695, 0.363], [2.182, 2.109, 2.328], [1.29, 7.069, 0.633], [7.973, 1.348, 6.551], [1.483, 3.272, 5.149], [5.129, 2.013, 1.965], [9.751, 3.825, 2.905], [9.874, 2.423, 8.394], [6.38, 5.021, 10.022], [8.485, 10.134, 8.929], [9.053, 4.632, 10.121], [7.529, 0.738, 3.496], [1.107, 10.436, 7.074], [2.322, 5.867, 8.595], [2.26, 0.894, 9.585], [3.467, 5.125, 5.422], [2.837, 0.517, 4.633], [7.973, 1.116, 0.601], [7.178, 3.291, 1.644], [9.546, 3.838, 5.518], [4.927, 4.623, 7.232], [1.505, 9.835, 2.299], [9.857, 7.425, 9.241], [10.399, 5.21, 7.686], [0.214, 9.916, 10.398], [1.318, 4.023, 10.406], [7.753, 6.154, 4.98], [7.552, 6.807, 8.372], [8.219, 5.984, 2.156], [5.295, 5.088, 3.108], [5.91, 7.078, 0.91], [7.178, 8.995, 6.736], [10.324, 2.092, 0.85]]}}, "structure_relaxed_by_dft": {"cubic_cell_side_angstrom": 10.568, "positions_angstrom": {"Ga": [[4.55, 6.204, 1.911], [5.93, 3.845, 8.579], [3.671, 1.416, 3.097], [4.265, 0.416, 5.792], [1.123, 10.162, 8.805], [3.835, 1.504, 8.847], [5.117, 9.533, 0.041], [0.368, 3.58, 6.73], [9.061, 5.223, 3.951], [8.676, 5.324, 8.369], [7.648, 0.034, 5.263], [2.099, 8.999, 6.534], [2.883, 7.26, 9.844], [2.646, 4.124, 9.104], [5.408, 8.504, 7.441], [10.075, 8.089, 5.044], [3.667, 6.111, 7.074], [6.075, 10.113, 3.033], [10.444, 8.097, 0.233], [0.867, 3.086, 3.403], [5.8, 3.265, 3.113], [1.135, 0.021, 4.011], [7.703, 4.823, 0.816], [7.378, 7.639, 1.964], [3.026, 8.861, 2.184], [0.658, 6.878, 7.916], [8.162, 9.945, 0.175], [8.3, 1.384, 8.414], [6.241, 1.873, 0.413], [10.251, 3.229, 9.999], [1.733, 5.301, 1.115], [8.55, 8.388, 8.011], [7.033, 7.866, 5.133], [7.978, 3.132, 5.998], [3.241, 3.223, 5.899], [6.081, 6.824, 9.58]], "In": [[1.332, 0.837, 0.909], [8.835, 1.948, 2.376], [5.742, 5.238, 5.262], [2.017, 6.207, 4.316]], "O": [[1.735, 4.765, 2.823], [6.91, 3.567, 4.59], [10.488, 1.318, 3.668], [3.474, 5.723, 0.468], [9.964, 7.918, 6.853], [5.769, 10.371, 4.963], [10.461, 6.488, 4.218], [4.263, 10.209, 2.529], [1.815, 8.37, 8.627], [3.905, 9.527, 6.943], [6.82, 2.286, 9.17], [6.549, 9.6, 1.215], [2.128, 7.11, 6.342], [2.069, 3.347, 7.533], [5.318, 7.211, 6.002], [4.467, 7.099, 8.558], [6.112, 8.774, 9.24], [4.221, 3.238, 9.455], [3.348, 7.243, 2.97], [4.164, 1.776, 7.021], [4.974, 0.697, 10.075], [8.6, 9.077, 4.623], [6.403, 8.245, 3.412], [1.151, 8.925, 4.803], [4.38, 2.587, 4.424], [8.847, 8.493, 1.113], [7.52, 4.146, 7.472], [3.53, 8.674, 0.368], [2.169, 2.115, 2.32], [1.304, 7.061, 0.648], [7.978, 1.342, 6.533], [1.483, 3.236, 5.16], [5.116, 1.987, 1.961], [9.728, 3.817, 2.891], [9.891, 2.425, 8.346], [6.377, 5.016, 10.006], [8.494, 10.117, 8.891], [9.041, 4.627, 10.106], [7.509, 0.757, 3.481], [1.074, 10.444, 7.039], [2.327, 5.87, 8.575], [2.235, 0.904, 9.565], [3.463, 5.112, 5.401], [2.823, 0.506, 4.627], [7.958, 1.106, 0.585], [7.157, 3.281, 1.622], [9.543, 3.855, 5.503], [4.916, 4.613, 7.221], [1.476, 9.817, 2.291], [9.842, 7.392, 9.227], [10.397, 5.192, 7.671], [0.185, 9.906, 10.386], [1.332, 4.019, 10.394], [7.727, 6.148, 4.998], [7.533, 6.8, 8.341], [8.192, 5.972, 2.187], [5.29, 5.068, 3.108], [5.904, 7.066, 0.915], [7.161, 8.985, 6.721], [10.299, 2.088, 0.829]]}}, "run_times": ["melt and quench on the learned potential PET-MAD-S 1.6 (with VASP's single points, to correct its pressure), 6 runs (100 atoms): 2,172 to 3,222 s each on 16 vCPUs (AMD EPYC, Intel Xeon).", "r²SCAN+rVV10 relaxation in VASP, 6 runs (100 atoms): 636 to 1,522 s each on 16 vCPUs (AMD EPYC, Intel Xeon).", "r²SCAN response to a field in VASP, 4 runs (100 atoms): 1,965 to 2,255 s each on 16 vCPUs (AMD EPYC, Intel Xeon).", "r²SCAN+rVV10 force constants in VASP, 4 runs (100 atoms): 1,498 to 2,536 s each on 16 vCPUs (AMD EPYC).", "r²SCAN+rVV10 elastic constants in VASP, 6 runs (100 atoms): 1,906 to 3,358 s each on 16 vCPUs (AMD EPYC, Intel Xeon).", "HSE06 levels in VASP, 4 runs (100 atoms): 310 to 449 s each on 16 vCPUs (AMD EPYC, Intel Xeon).", "r²SCAN optical spectrum in VASP, 4 runs (100 atoms): 1,404 to 2,207 s each on 16 vCPUs (AMD EPYC, Intel Xeon)."]}